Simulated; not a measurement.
{"formula": "Zr4TiIn5", "space_group": "P4/mmm", "property": "orbital make-up of the electronic states", "method": {"name": "r²SCAN, with Löwdin's projections of the states", "program": "our DFT code", "known_error": "In our tests on 61 crystals, our DFT code and VASP agreed within 0.05 eV on a centre and 1 point on a share nine times in ten, but another choice of orbitals often changes a share by 10 to 60% of itself, and typically moves a centre by 0.1 eV, or by 0.3 for an early metal's d and 0.7 for a metal's p."}, "notes": ["Our DFT code projects the states on free atoms' orbitals, made orthogonal by Löwdin's method, and our own script averages over energy, so counts and shares are approximate.", "A shell's centre is the mean energy of the middle 80% of its filled states, over all its element's atoms, and its marks are the means around their 10% and 90% points. Its count includes its share of the bonds, so a formally empty shell has one too.", "Energies are from the Fermi level, and states are counted down to −17 eV. A shell may have gaps between its marks, so its centre is a mean and needn't be a level. Weight in a distant band can pull a mark far out, and the centre too.", "Densities of states are of both spins, and are converged to about 5%, except beside narrow peaks and in dips. Those at the Fermi level are averaged over about 0.1 eV, so beside a steep edge they take in its tail.", "The rest of the states lies in shells that aren't named, such as most elements' outer s, or in no orbital, as between the atoms. Most metals' empty p shells aren't projected on, so their neighbours' counts and shares take in part of that weight.", "These states are calculated without spin–orbit coupling, which would split In 5p.", "The remaining notes are on the crystal's structure and ground state.", "r²SCAN can give a metal moments that are too large, or that the real one lacks, and can choose the wrong order."], "caution": "The crystal's structure or ground state is in some doubt; see the notes after the results.", "structure": {"cell": {"a": 3.112, "c": 22.133}, "sites": [["Zr", "2g", 0, 0, 0.1967], ["Zr", "2g", 0, 0, 0.3984], ["Ti", "1a", 0, 0, 0], ["In", "1d", 0.5, 0.5, 0.5], ["In", "2h", 0.5, 0.5, 0.0943], ["In", "2h", 0.5, 0.5, 0.2975]], "relaxed_in": "r²SCAN", "starting_structure": "a calculated one from the Alexandria database"}, "values": {"filled_shells": {"Zr 4d": {"electrons_per_atom": 3.1, "centre_eV": -1.59, "lower_mark_eV": -4.7, "upper_mark_eV": -0.3}, "Ti 3d": {"electrons_per_atom": 2.9, "centre_eV": -1.62, "lower_mark_eV": -3.9, "upper_mark_eV": -0.4}, "In 5s": {"electrons_per_atom": 1.1, "centre_eV": -6.22, "lower_mark_eV": -8.4, "upper_mark_eV": -3.1}, "In 5p": {"electrons_per_atom": 2.3, "centre_eV": -2.89, "lower_mark_eV": -6.7, "upper_mark_eV": -0.9}}, "states_at_the_fermi_level_per_eV_per_atom": 0.54, "mean_states_per_eV_per_atom_in_ranges_from_the_fermi_level": {"−1.5 to 0 eV": 0.71, "−0.3 to 0 eV": 0.61, "0 to 0.3 eV": 0.52, "0 to 1.5 eV": 0.71}, "shares_at_the_fermi_level_percent": {"Zr 4d": 63, "Ti 3d": 15, "In 5p": 15, "In 5s": 2, "the rest": 5}, "states_at_the_fermi_level_per_eV_per_atom_of_its_element": {"Zr 4d": 0.85, "Ti 3d": 0.82, "In 5s": 0.02, "In 5p": 0.16}}, "ground_state": {"method": "r²SCAN", "program": "our DFT code", "energy_above_hull_meV_per_atom": 13, "magnetic_order": "antiferromagnetic", "kind_of_order_is_decided_in_this_method": false}, "notes_on_the_results": {"notes": ["Within 1.5 eV of the Fermi level the density of states, per eV and atom and averaged over about 0.1 eV, is highest (0.93) at −0.70 eV. Within 1.5 eV of the Fermi level it is lowest (0.49) at +0.10 eV.", "The remaining notes are on the crystal's structure and ground state.", "The magnetic order is undecided, since the lowest states are too close to rank with confidence."]}, "run_times": {"this_property": ["Our DFT code, r²SCAN single point with density of states, 2 runs (20 atoms, 363 k-points, 1,323-point k-mesh for the density of states, spin-polarised): 2.1 to 2.2 min each on 16 vCPUs (AMD EPYC)."]}}